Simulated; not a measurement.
{"subject": "Diffusion of Ar along the coincidence interface of Cu(111) with Ta-terminated WC-type TaN(0001)", "series": ["Solutes and the host's own atoms diffusing along the coincidence interface of Cu(111) with Ta-terminated WC-type TaN(0001), in which the moving element changes", "Diffusion of Ar along interfaces of Cu (fcc), in which the liner or cap changes"], "method": "Plane-wave PAW r²SCAN, at a cutoff of 510 eV, with no spin–orbit coupling, zero-point energy, tunnelling or entropy. The periodic cell has 147 sites and one defect, 8.8 Å from its images. Its size is fixed, as are the atoms at its second interface, 14.7 Å away through the Cu and 11.0 Å on the other side. The perfect crystal's cell has 108 sites, and meshes that are about as dense. A learned potential proposed the defect's forms and the hops between them, some of several atoms at once, from 4.5 Å into the Cu, where heights are negative, to 1.0 Å beyond the interface. The guest wasn't tried on the sites of the TaN or inside that, where it may lie lower. An optimiser of ours then relaxed on r²SCAN's forces the forms that might be lowest, and the forms and saddles of the lowest routes, aiming at 0.03 eV/Å, on 6 k-points and with a Gaussian smearing of 0.25 eV. Those runs had no spin. Hops in which atoms pass from site to site in a ring round the cell were left out. Each relaxed hop was traced from end to end, in steps that move no atom by more than about 1 Å, so a short one may have no points but its ends and its top. No frequencies were calculated. Each energy is a single point on 33 k-points, with a search for lower electronic states, extrapolated from a smearing of 0.15 eV. There the program solves a few k-points and interpolates to the rest, and the search's trials take a coarser mesh. The other methods are such single points on r²SCAN's deciding structures, on 33 k-points, scaled to their own volume of Cu: PBEsol (480 eV, lengths × 0.9964) and RPBE (480 eV, lengths × 1.0269). Lengths, charges and moments are r²SCAN's. A route is a chain of hops that carries Ar on without end, at least partly along the named direction, and its migration barrier is its highest point over that defect's lowest form. A guest and its vacancy or extra atom travel together, within about half the cell's width, so routes on which they part are left out. Each activation energy counts from the lowest state in its own cell, so where the interface binds the mover it can have a higher one than the crystal and still carry more. An activation energy adds the cost of forming that defect from the lowest state of Ar in the same cell, with the host's atoms taken from or given to the perfect crystal.", "known_errors": "In random cases without a gap, a second search, twice as hard and on another potential, changed the easiest direction's value by 0.03 eV on average (2% of the mean value), and by over 0.1 eV in 4 of 32, and the other direction's by 0.02 eV on average (1% of the mean value), and by over 0.1 eV in 3 of 32. In tests, mostly of metals' grain boundaries, a new search in a cell of about twice the area changed the easiest direction's value by 0.15 eV on average (8% of the mean value), and by over 0.1 eV in 7 of 12, and the other direction's by 0.13 eV on average (6% of the mean value), and by over 0.1 eV in 3 of 11. One ordered boundary or interface at 0 K isn't a real one, which is more disordered and has many routes.", "lab_check": "This sort missed its lab check, of activation energies along wires' interfaces. Differences between liners or caps were off by 0.39 eV, or 128% of their measured size. Real liners and caps are often amorphous, and ours are crystals.", "clean_interface": {"method": "r²SCAN", "surface_cells_of_wire_and_partner": [4, 3], "angle_between_their_shortest_lattice_vectors_deg": 30.0, "wire_strain_percent": 0, "partner_principal_strains_percent": [-0.6, -0.6], "wire_thickness_A": 14.7, "partner_thickness_A": 11.0, "wire_atoms_in_a_full_layer": 12, "wire_atoms_added_at_the_interface": 0, "wires_outer_layers": [{"atoms": 12, "spacing_from_the_partners_first_layer_A": 2.31}], "pairs_across_the_interface": {"Cu-N": {"shortest_A": 3.84}, "Cu-Ta": {"shortest_A": 2.54, "within_3.62_A": {"pairs_per_nm2": 54.2, "mean_A": 2.9}}}, "work_of_separation_J_m2": 3.86, "work_of_parting_one_layer_within_the_wire_J_m2": 3.1, "found_by": "learned potentials' searches over translations and the number of the wire's atoms, with the lowest forms relaxed in r²SCAN. The orientation and termination were chosen, and the interface was kept sharp."}, "doubts": ["Some of these results are doubtful; see the notes after them."], "in_the_perfect_crystal": [{"defect": "Ar on a site", "searched": {"PET-MAD": {"starts": 5, "forms": 1}, "r²SCAN": {"forms": 1}}, "forms": [{"form": "A", "Ar": {"neighbours_A": {"Cu": [2.67, 2.67, 2.67, 2.67, 2.67, 2.67, 2.67, 2.67, 2.67, 2.67, 2.67, 2.67]}, "next_atom_beyond_those_A": 3.57, "Voronoi_volume_A3": 13.4, "from_the_nearest_Cu_site_A": 0.01, "Bader_charge_e": -0.15}, "over_the_lowest_form_eV": {"r²SCAN": 0.0}}], "lowest_form_over_the_lowest_state_of_Ar_here_eV": {"r²SCAN": 0.01, "PBEsol": 0.0, "RPBE": 0.03}}, {"defect": "Ar in place of Cu, with one Cu vacancy", "searched": {"PET-MAD": {"starts": 20, "forms": 5, "paths": 7}, "r²SCAN": {"forms": 2, "paths": 1}}, "forms": [{"form": "A", "Ar": {"neighbours_A": {"Cu": [2.44, 2.44, 2.44, 2.44]}, "next_atom_beyond_those_A": 2.89, "Voronoi_volume_A3": 16.1, "from_the_nearest_Cu_site_A": 1.26, "Bader_charge_e": -0.11}, "emptiest_Cu_site_before_it_was_emptied": {"neighbours_A": {"Cu": [2.53, 2.53, 2.53, 2.53, 2.53, 2.53, 2.53, 2.53, 2.53, 2.53, 2.53, 2.53]}, "next_atom_beyond_those_A": 3.58, "Voronoi_volume_A3": 11.4}, "nearest_atom_to_that_site_now_A": 1.26, "Ar_to_that_A": 1.26, "over_the_lowest_form_eV": {"r²SCAN": 0.0}}, {"form": "B", "Ar": {"neighbours_A": {"Cu": [2.66, 2.66, 2.66, 2.66, 2.67, 2.67, 2.67, 2.67, 2.68, 2.68, 2.7, 2.7]}, "next_atom_beyond_those_A": 3.56, "Voronoi_volume_A3": 13.5, "from_the_nearest_Cu_site_A": 0.01, "Bader_charge_e": -0.15}, "emptiest_Cu_site_before_it_was_emptied": {"neighbours_A": {"Cu": [2.53, 2.53, 2.53, 2.53, 2.53, 2.53, 2.53, 2.53, 2.53, 2.53, 2.53, 2.53]}, "next_atom_beyond_those_A": 3.58, "Voronoi_volume_A3": 11.4}, "nearest_atom_to_that_site_now_A": 2.37, "Ar_to_that_A": 4.37, "over_the_lowest_form_eV": {"r²SCAN": 1.13}}], "lowest_form_over_the_lowest_state_of_Ar_here_eV": {"r²SCAN": 0.0, "PBEsol": 0.14, "RPBE": 0.0}, "main_hops": [{"hop": 1, "between_forms": ["A", "B"], "atoms_that_move_A": [["Cu", 2.38], ["Ar", 1.26]], "Ar_at_the_top": {"neighbours_A": {"Cu": [2.51, 2.53, 2.57, 2.64, 2.66, 2.73, 2.78, 2.8, 2.81, 2.83, 2.87, 2.93]}, "next_atom_beyond_those_A": 3.3, "Voronoi_volume_A3": 14.1, "Bader_charge_e": -0.14}, "top_over_its_two_ends_eV": {"r²SCAN": [1.31, 0.18]}, "top_over_the_lowest_form_eV": {"r²SCAN": 1.31}}], "lowest_route_in_any_direction": {"hops_in_a_repeat": 4, "repeat_A": 2.53, "highest_hop": 1, "migration_barrier_eV": {"r²SCAN": 1.31, "PBEsol": 1.3, "RPBE": 1.14}}}, {"defect": "Ar as an interstitial, or on a site beside an interstitial Cu atom", "not_calculated": "The learned potential put this defect's forms, and any routes that it found, over 1 eV above another's."}], "at_the_interface": [{"defect": "Ar on a site", "searched": {"PET-MAD": {"starts": 20, "forms": 4}, "r²SCAN": {"forms": 3}}, "forms": [{"form": "A", "Ar": {"height_A": -3.12, "neighbours_A": {"Cu": [2.52, 2.6, 2.62, 2.65, 2.65, 2.67, 2.69, 2.71, 2.72, 2.75, 2.77, 2.81]}, "next_atom_beyond_those_A": 3.36, "Voronoi_volume_A3": 13.5, "from_the_nearest_Cu_site_A": 0.17, "Bader_charge_e": -0.15}, "over_the_lowest_form_eV": {"r²SCAN": 0.0}}, {"form": "B", "Ar": {"height_A": -1.38, "neighbours_A": {"Cu": [2.54, 2.56, 2.57, 2.61, 2.67, 2.7, 2.72, 2.74, 2.77], "Ta": [2.58]}, "next_atom_beyond_those_A": 3.44, "Voronoi_volume_A3": 14.2, "from_the_nearest_Cu_site_A": 0.57, "Bader_charge_e": -0.19}, "over_the_lowest_form_eV": {"r²SCAN": 0.02}}]}, {"defect": "Ar in place of Cu, with one Cu vacancy", "searched": {"PET-MAD": {"starts": 96, "forms": 36, "paths": 83}, "r²SCAN": {"forms": 7, "paths": 9}}, "forms": [{"form": "A", "Ar": {"height_A": -1.04, "neighbours_A": {"Cu": [2.45], "Ta": [2.77, 2.77, 2.77]}, "next_atom_beyond_those_A": 3.15, "Voronoi_volume_A3": 18.5, "from_the_nearest_Cu_site_A": 1.47, "Bader_charge_e": -0.16}, "emptiest_Cu_site_before_it_was_emptied": {"height_A": -1.16, "neighbours_A": {"Cu": [2.36, 2.48, 2.54, 2.54, 2.54, 2.55, 2.55, 2.61, 2.7], "Ta": [2.54]}, "next_atom_beyond_those_A": 3.12, "Voronoi_volume_A3": 12.6}, "nearest_atom_to_that_site_now_A": 1.47, "Ar_to_that_A": 1.47, "host_atoms_well_off_their_sites": 4, "over_the_lowest_form_eV": {"r²SCAN": 0.0}}, {"form": "B", "Ar": {"height_A": -0.99, "neighbours_A": {"Cu": [2.5], "Ta": [2.66, 2.76, 2.77]}, "next_atom_beyond_those_A": 3.11, "Voronoi_volume_A3": 18.3, "from_the_nearest_Cu_site_A": 0.78, "Bader_charge_e": -0.16}, "emptiest_Cu_site_before_it_was_emptied": {"height_A": -1.12, "neighbours_A": {"Cu": [2.36, 2.36, 2.36, 2.57, 2.57, 2.57, 2.7, 2.7, 2.7], "Ta": [2.82, 2.82, 2.82]}, "next_atom_beyond_those_A": 3.6, "Voronoi_volume_A3": 12.3}, "nearest_atom_to_that_site_now_A": 1.63, "Ar_to_that_A": 1.63, "host_atoms_well_off_their_sites": 6, "over_the_lowest_form_eV": {"r²SCAN": 0.04}}, {"form": "C", "Ar": {"height_A": -1.16, "neighbours_A": {"Cu": [2.43, 2.66, 2.86, 2.87, 2.94, 3.06, 3.13], "Ta": [2.69, 2.76]}, "next_atom_beyond_those_A": 3.21, "Voronoi_volume_A3": 17.2, "from_the_nearest_Cu_site_A": 0.8, "Bader_charge_e": -0.17}, "emptiest_Cu_site_before_it_was_emptied": {"height_A": -1.16, "neighbours_A": {"Cu": [2.36, 2.48, 2.54, 2.54, 2.54, 2.55, 2.55, 2.61, 2.7], "Ta": [2.54]}, "next_atom_beyond_those_A": 3.12, "Voronoi_volume_A3": 12.6}, "nearest_atom_to_that_site_now_A": 1.74, "Ar_to_that_A": 1.77, "host_atoms_well_off_their_sites": 1, "over_the_lowest_form_eV": {"r²SCAN": 0.33}}, {"form": "D", "Ar": {"height_A": -1.35, "neighbours_A": {"Cu": [2.44, 2.49, 2.58, 2.59, 2.8, 2.81, 2.99], "Ta": [2.54]}, "next_atom_beyond_those_A": 3.11, "Voronoi_volume_A3": 15.3, "from_the_nearest_Cu_site_A": 1.05, "Bader_charge_e": -0.18}, "emptiest_Cu_site_before_it_was_emptied": {"height_A": -1.12, "neighbours_A": {"Cu": [2.36, 2.36, 2.36, 2.57, 2.57, 2.57, 2.7, 2.7, 2.7], "Ta": [2.82, 2.82, 2.82]}, "next_atom_beyond_those_A": 3.6, "Voronoi_volume_A3": 12.3}, "nearest_atom_to_that_site_now_A": 1.6, "Ar_to_that_A": 1.69, "host_atoms_well_off_their_sites": 1, "over_the_lowest_form_eV": {"r²SCAN": 0.47}}], "lowest_form_over_the_lowest_state_of_Ar_here_eV": {"r²SCAN": 0.0, "PBEsol": 0.0, "RPBE": 0.0}, "main_hops": [{"hop": 1, "between_forms": ["D", "C"], "atoms_that_move_A": [["Cu", 1.99], ["Cu", 1.92], ["Ar", 1.44], ["Cu", 1.43], ["Cu", 1.41], ["Cu", 1.29], ["Cu", 0.89]], "Ar_at_the_top": {"height_A": -1.34, "neighbours_A": {"Cu": [2.43, 2.47, 2.58, 2.64, 2.74, 2.94, 2.98, 3.01, 3.05], "Ta": [2.58]}, "next_atom_beyond_those_A": 3.37, "Voronoi_volume_A3": 15.4, "Bader_charge_e": -0.17}, "top_over_its_two_ends_eV": {"r²SCAN": [0.41, 0.55]}, "top_over_the_lowest_form_eV": {"r²SCAN": 0.88}}], "lowest_route_along_[-101]": {"hops_in_a_repeat": 12, "repeat_A": {"[-101]": 2.53, "[1-21]": 4.38}, "highest_hop": 1}, "lowest_route_along_[1-21]": {"hops_in_a_repeat": 12, "repeat_A": {"[-101]": 2.53, "[1-21]": 4.38}, "highest_hop": 1}}, {"defect": "Ar as an interstitial, or on a site beside an interstitial Cu atom", "searched": {"PET-MAD": {"starts": 131, "forms": 30, "paths": 429}, "r²SCAN": {"forms": 1, "further_tops_looked_at": 19}}, "forms": [{"form": "A", "Ar": {"height_A": -1.37, "neighbours_A": {"Cu": [2.55, 2.57, 2.62, 2.62, 2.68, 2.69, 2.76, 2.82, 2.84], "Ta": [2.59]}, "next_atom_beyond_those_A": 3.34, "Voronoi_volume_A3": 14.6, "from_the_nearest_Cu_site_A": 0.66, "Bader_charge_e": -0.18}, "Cu_atom_farthest_off_a_site": {"height_A": -3.89, "neighbours_A": {"Cu": [2.15, 2.23, 2.24, 2.29, 2.3, 2.49, 2.49, 2.51, 2.62, 2.68]}, "next_atom_beyond_those_A": 3.35, "Voronoi_volume_A3": 10.2, "from_the_nearest_Cu_site_A": 1.27}, "Ar_to_that_A": 5.01, "host_atoms_well_off_their_sites": 2, "over_the_lowest_form_eV": {"r²SCAN": 0.0}}], "main_hops": [], "lowest_route_along_[-101]": "None was finished.", "lowest_route_along_[1-21]": "None was finished."}], "result": {"in the perfect crystal": {"carried_in_r²SCAN_by": "Ar in place of Cu, with one Cu vacancy", "activation_energy_eV": {"r²SCAN": 1.31, "PBEsol": 1.44, "RPBE": 1.14}}, "along [-101]": {"carried_in_r²SCAN_by": "Ar in place of Cu, with one Cu vacancy"}, "along [1-21]": {"carried_in_r²SCAN_by": "Ar in place of Cu, with one Cu vacancy"}, "segregation_energy_eV_negative_if_bound": {"r²SCAN": -0.48, "PBEsol": -0.39, "RPBE": -0.47}, "with_the_segregation_energy_counted": {"about": "That difference plus the segregation energy is the change in the activation energy of the flux of Ar, while it's dilute and in equilibrium with the perfect crystal. A strongly bound one soon fills its sites, and then gains less."}, "log10_rates": {"about": "The common logarithm of (kT/h) exp(−E/kT), per second, with that activation energy as E. The prefactor is assumed, and entropies and correlation are left out, so it may be off by a few powers of ten.", "at_100_C": {"perfect crystal": {"r²SCAN": -4.8, "PBEsol": -6.6, "RPBE": -2.5, "spread": 4.1}}, "at_400_C": {"perfect crystal": {"r²SCAN": 3.3, "PBEsol": 2.4, "RPBE": 4.6, "spread": 2.2}}}}, "structures": {"of": "Ar in place of Cu, with one Cu vacancy, at the interface, relaxed in r²SCAN", "cell_A": [[7.5849, 4.3791, 0.0], [-7.5849, 4.3791, 0.0], [0.0, 0.0, 25.7241]], "interface_at_z_A": 12.86, "symbols": "N N N Ta Ta Ta N N N Ta Ta Ta N N N Ta Ta Ta Cu Cu Cu Cu Cu Cu Cu Cu Cu Cu Cu Cu Ta Ta Ta N N N Ta Ta Ta N N N Ta Ta Ta Ta Ta Ta N N N Ta Ta Ta N N N Ta Ta Ta Ta Ta Ta N N N Ta Ta Ta N N N Ta Ta Ta Cu Cu Cu Cu Cu Cu Cu Cu Cu Cu Cu Cu Cu Cu Cu Cu Cu Cu Cu Cu Cu Cu Cu Cu Cu Cu Cu Cu Cu Cu Cu Cu Cu Cu Cu Cu Cu Cu Cu Cu Cu Cu Cu Cu Cu Cu Cu Cu Cu Cu Cu Cu Cu Cu Cu Cu Cu Cu Cu Cu Cu Cu Cu Cu Cu Cu Cu Cu Cu Cu Ar", "lowest_form_A": [[2.48, 4.38, 21.23], [2.49, 1.46, 21.23], [-0.05, 2.93, 21.23], [1.62, 0.02, 22.7], [4.19, 1.46, 22.7], [1.63, 2.9, 22.7], [-0.05, 8.76, 21.23], [-0.04, 5.84, 21.23], [-2.58, 7.31, 21.23], [-0.9, 4.4, 22.7], [1.66, 5.84, 22.7], [-0.9, 7.28, 22.7], [5.01, 8.76, 21.23], [5.01, 5.84, 21.23], [2.48, 7.31, 21.23], [4.15, 4.4, 22.7], [6.72, 5.84, 22.7], [4.15, 7.28, 22.7], [0.8, 1.46, 24.98], [-0.38, 3.5, 25.01], [2.15, 3.8, 25.01], [3.15, 1.46, 25.01], [-1.73, 5.84, 24.98], [-2.91, 7.88, 25.01], [-0.38, 8.18, 25.01], [0.62, 5.84, 25.01], [3.32, 5.84, 24.98], [2.14, 7.88, 25.01], [4.68, 8.18, 25.01], [5.68, 5.84, 25.01], [1.62, 0.0, 14.0], [4.17, 1.47, 14.0], [1.66, 2.89, 13.99], [2.48, 4.38, 15.49], [2.48, 1.47, 15.47], [-0.05, 2.92, 15.49], [1.64, 0.0, 16.91], [4.17, 1.46, 16.91], [1.64, 2.93, 16.9], [5.01, 0.0, 18.36], [2.48, 1.46, 18.36], [-0.05, 2.92, 18.36], [1.64, 0.0, 19.8], [4.17, 1.46, 19.8], [1.64, 2.92, 19.8], [-0.92, 4.38, 13.99], [1.66, 5.87, 13.99], [-0.88, 7.29, 14.06], [-0.05, 8.76, 15.5], [-0.05, 5.84, 15.49], [-2.58, 7.3, 15.5], [-0.88, 4.38, 16.9], [1.64, 5.84, 16.9], [-0.89, 7.3, 16.92], [2.48, 4.38, 18.36], [-0.05, 5.84, 18.36], [-2.58, 7.3, 18.36], [-0.89, 4.38, 19.8], [1.64, 5.84, 19.8], [-0.89, 7.3, 19.81], [4.15, 4.38, 14.06], [6.7, 5.85, 14.06], [4.17, 7.29, 14.01], [5.02, 8.76, 15.47], [5.01, 5.84, 15.5], [2.48, 7.29, 15.47], [4.17, 4.38, 16.92], [6.7, 5.84, 16.92], [4.17, 7.3, 16.91], [7.54, 4.38, 18.36], [5.01, 5.84, 18.36], [2.48, 7.3, 18.36], [4.17, 4.38, 19.81], [6.7, 5.84, 19.81], [4.17, 7.3, 19.8], [2.04, 0.7, 1.37], [0.84, 2.92, 1.36], [3.32, 2.92, 1.36], [4.57, 0.77, 1.37], [3.32, 0.0, 3.44], [2.06, 2.19, 3.43], [-0.46, 2.2, 3.42], [0.79, -0.0, 3.43], [0.8, 1.45, 5.48], [-0.47, 3.65, 5.48], [2.06, 3.66, 5.48], [3.32, 1.47, 5.5], [2.07, 0.72, 7.58], [0.81, 2.88, 7.5], [3.32, 2.93, 7.56], [4.57, 0.73, 7.58], [3.33, 0.0, 9.71], [2.05, 2.21, 9.67], [-0.46, 2.18, 9.58], [0.84, -0.01, 9.65], [2.65, 1.2, 11.85], [0.37, 1.22, 11.74], [-1.68, 2.43, 11.74], [-0.5, 5.08, 1.36], [-1.7, 7.3, 1.36], [0.8, 7.3, 1.36], [2.04, 5.15, 1.36], [0.79, 4.38, 3.41], [-0.47, 6.56, 3.42], [-3.0, 6.58, 3.43], [-1.74, 4.38, 3.43], [-1.75, 5.84, 5.48], [-3.0, 8.04, 5.49], [-0.48, 8.02, 5.49], [0.79, 5.84, 5.48], [-0.51, 5.13, 7.5], [-1.76, 7.31, 7.55], [0.8, 7.3, 7.56], [2.09, 5.14, 7.5], [0.8, 4.38, 9.37], [-0.48, 6.58, 9.58], [-3.02, 6.55, 9.65], [-1.72, 4.39, 9.66], [0.34, 7.5, 11.73], [-1.73, 6.33, 11.74], [-3.87, 7.59, 11.73], [4.56, 5.08, 1.36], [3.36, 7.3, 1.37], [5.85, 7.3, 1.36], [7.1, 5.15, 1.36], [5.85, 4.38, 3.43], [4.6, 6.57, 3.43], [2.06, 6.58, 3.43], [3.32, 4.38, 3.42], [3.34, 5.86, 5.48], [2.06, 8.03, 5.5], [4.59, 8.04, 5.5], [5.87, 5.84, 5.49], [4.61, 5.14, 7.55], [3.33, 7.32, 7.58], [5.86, 7.31, 7.56], [7.13, 5.09, 7.55], [5.86, 4.38, 9.61], [4.58, 6.61, 9.65], [2.06, 6.56, 9.66], [3.34, 4.39, 9.58], [4.7, 8.74, 11.85], [5.85, 4.38, 11.96], [3.75, 5.6, 11.74], [2.62, 7.58, 11.85], [0.8, 4.38, 11.82]], "top_of_the_easiest_route_A": [[2.48, 4.38, 21.23], [2.49, 1.46, 21.23], [-0.05, 2.93, 21.23], [1.62, 0.02, 22.7], [4.19, 1.46, 22.7], [1.63, 2.9, 22.7], [-0.05, 8.76, 21.23], [-0.04, 5.84, 21.23], [-2.58, 7.31, 21.23], [-0.9, 4.4, 22.7], [1.66, 5.84, 22.7], [-0.9, 7.28, 22.7], [5.01, 8.76, 21.23], [5.01, 5.84, 21.23], [2.48, 7.31, 21.23], [4.15, 4.4, 22.7], [6.72, 5.84, 22.7], [4.15, 7.28, 22.7], [0.8, 1.46, 24.98], [-0.38, 3.5, 25.01], [2.15, 3.8, 25.01], [3.15, 1.46, 25.01], [-1.73, 5.84, 24.98], [-2.91, 7.88, 25.01], [-0.38, 8.18, 25.01], [0.62, 5.84, 25.01], [3.32, 5.84, 24.98], [2.14, 7.88, 25.01], [4.68, 8.18, 25.01], [5.68, 5.84, 25.01], [1.62, 0.0, 13.99], [4.12, 1.48, 14.04], [1.61, 2.92, 14.04], [2.45, 4.39, 15.5], [2.45, 1.48, 15.49], [-0.06, 2.93, 15.52], [1.62, 0.0, 16.9], [4.15, 1.47, 16.92], [1.62, 2.93, 16.93], [5.0, 0.0, 18.36], [2.47, 1.46, 18.36], [-0.06, 2.92, 18.37], [1.63, 0.0, 19.8], [4.16, 1.46, 19.81], [1.63, 2.92, 19.81], [-0.94, 4.38, 14.06], [1.61, 5.87, 14.01], [-0.92, 7.32, 13.94], [-0.06, 8.76, 15.47], [-0.08, 5.86, 15.47], [-2.59, 7.31, 15.48], [-0.9, 4.39, 16.92], [1.62, 5.85, 16.91], [-0.91, 7.31, 16.9], [2.47, 4.39, 18.36], [-0.06, 5.85, 18.36], [-2.58, 7.3, 18.36], [-0.9, 4.38, 19.81], [1.63, 5.84, 19.81], [-0.9, 7.3, 19.8], [4.12, 4.39, 14.06], [6.68, 5.86, 14.06], [4.18, 7.29, 14.0], [4.99, 8.76, 15.5], [4.99, 5.84, 15.51], [2.47, 7.3, 15.48], [4.15, 4.38, 16.92], [6.68, 5.84, 16.92], [4.15, 7.3, 16.91], [7.53, 4.38, 18.36], [5.0, 5.84, 18.36], [2.47, 7.3, 18.36], [4.16, 4.38, 19.81], [6.69, 5.84, 19.81], [4.16, 7.3, 19.81], [2.08, 0.69, 1.36], [0.88, 2.9, 1.35], [3.36, 2.91, 1.35], [4.61, 0.76, 1.36], [3.4, -0.02, 3.42], [2.14, 2.16, 3.41], [-0.39, 2.18, 3.42], [0.87, -0.03, 3.42], [0.91, 1.42, 5.46], [-0.36, 3.62, 5.47], [2.17, 3.62, 5.46], [3.44, 1.44, 5.46], [2.21, 0.66, 7.49], [0.92, 2.86, 7.49], [3.49, 2.9, 7.51], [4.73, 0.71, 7.54], [3.52, -0.01, 9.61], [2.27, 2.1, 9.43], [-0.35, 2.08, 9.6], [1.04, -0.05, 9.64], [2.57, 1.17, 11.8], [0.09, 0.75, 11.78], [-1.28, 2.97, 11.78], [-0.45, 5.07, 1.36], [-1.65, 7.29, 1.36], [0.84, 7.29, 1.35], [2.09, 5.14, 1.36], [0.87, 4.36, 3.4], [-0.39, 6.54, 3.42], [-2.92, 6.57, 3.42], [-1.67, 4.36, 3.42], [-1.63, 5.83, 5.47], [-2.88, 8.02, 5.49], [-0.35, 8.0, 5.49], [0.92, 5.8, 5.47], [-0.37, 5.1, 7.47], [-1.59, 7.29, 7.57], [0.96, 7.24, 7.53], [2.26, 5.08, 7.5], [0.93, 4.42, 9.35], [-0.27, 6.55, 9.57], [-2.8, 6.47, 9.64], [-1.52, 4.33, 9.64], [-0.65, 5.6, 11.78], [-2.77, 4.79, 11.79], [-2.87, 7.31, 11.88], [4.61, 5.07, 1.36], [3.41, 7.28, 1.36], [5.89, 7.29, 1.36], [7.14, 5.14, 1.36], [5.93, 4.36, 3.43], [4.68, 6.54, 3.43], [2.14, 6.55, 3.42], [3.4, 4.36, 3.42], [3.46, 5.82, 5.49], [2.19, 7.98, 5.47], [4.7, 8.01, 5.49], [5.98, 5.82, 5.51], [4.79, 5.1, 7.59], [3.5, 7.26, 7.58], [5.99, 7.27, 7.58], [7.28, 5.04, 7.57], [6.08, 4.28, 9.78], [4.74, 6.55, 9.81], [2.24, 6.5, 9.63], [3.61, 4.31, 9.6], [3.1, 7.6, 11.71], [5.3, 5.24, 11.87], [2.99, 5.32, 11.77], [0.85, 7.28, 11.71], [1.4, 3.45, 11.53]]}, "notes_on_the_results": {"doubts": ["For Ar in place of Cu, with one Cu vacancy, at the interface: its highest hop along [-101] moves 7 atoms at once, by 10.4 Å in all, in a cell only 8.8 Å wide, so its barrier may depend on that width.", "For Ar in place of Cu, with one Cu vacancy, at the interface: its highest hop along [1-21] moves 7 atoms at once, by 10.4 Å in all, in a cell only 8.8 Å wide, so its barrier may depend on that width.", "For Ar as an interstitial, or on a site beside an interstitial Cu atom, at the interface: in this narrow cell its displaced atoms can form a row that closes on its own image, which is no lone defect. Such forms were set aside, with the hops whose proposed paths pass them, though one such form lies 2.29 eV lower in r²SCAN, at the relaxations' settings. ", "For Ar as an interstitial, or on a site beside an interstitial Cu atom, at the interface: in its lowest form the two sides have sheared by 0.4 Å, which one defect couldn't do to a wide interface, so its energy depends on the cell's coverage."]}, "run_times": ["search for forms and paths on the learned potential PET-MAD, 32 runs (107 to 148 atoms): 1 to 4,745 s each on 8 vCPUs (AMD EPYC, AMD EPYC 9755, Intel Xeon).", "search for forms and paths on the learned potential PET-MAD, 5 runs (146 to 148 atoms): 40 to 5,178 s each on 16 vCPUs (AMD EPYC, AMD EPYC 9755, Intel Xeon).", "force constants on the learned potential PET-MAD, from which DFT's optimiser starts, 21 runs (146 to 148 atoms): 52 to 320 s each on 8 vCPUs (AMD EPYC, AMD EPYC 9755, Intel Xeon).", "r²SCAN relaxations of forms, paths and saddles in the DFT code, 31 runs (146 to 148 atoms): 12 to 515 s each on one H100.", "r²SCAN single point, with a search for lower electronic states, in the DFT code, 13 runs (107 to 148 atoms): 37 to 70 s each on one H100.", "PBEsol stresses of the perfect crystal, for its lattice, in the DFT code (1 atoms): 4 s on 16 vCPUs (AMD EPYC).", "PBEsol single point, with a search for lower electronic states, in the DFT code, 10 runs (107 to 148 atoms): 23 to 38 s each on one H100.", "RPBE stresses of the perfect crystal, for its lattice, in the DFT code (1 atoms): 5 s on 16 vCPUs (AMD EPYC).", "RPBE single point, with a search for lower electronic states, in the DFT code, 10 runs (107 to 148 atoms): 24 to 45 s each on one H100.", "r²SCAN single point, with a search for lower electronic states, in the DFT code (147 atoms): 59 s on one H200.", "PBEsol single point, with a search for lower electronic states, in the DFT code (147 atoms): 34 s on one H200.", "RPBE single point, with a search for lower electronic states, in the DFT code (147 atoms): 35 s on one H200.", "r²SCAN relaxations of forms, paths and saddles in the DFT code, 4 runs (107 to 108 atoms): 237 to 719 s each on 8 vCPUs (AMD EPYC 9755)."]}